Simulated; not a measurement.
{"formula": "YNiF5", "space_group": "C2/c", "property": "magnetic ordering temperature, exchange couplings and magnons", "method": {"name": "r²SCAN+U (U = 2.4 eV on Ni) fit to collinear orders' energies, with a classical Monte Carlo", "program": "The DFT code and UppASD 6.0.2", "known_error": "On oxides and fluorides with a U it was mostly too low, and came within a quarter of the measured ordering temperature for 7 of 9 in our first test but only 1 of 11 in a second, where it gave 0.1 to 2 times the measured one, and it was far too high for a ferromagnetic iodide."}, "notes": ["These values belong to the calculated collinear order, which may well not be the real one, and another order would have others.", "The couplings are from the energies of collinear orders, with the relaxed crystal held. 16 runs were made, in cells of up to 28 atoms. The k-meshes have 24 to 48 points.", "The magnons are from linear spin-wave theory without anisotropy.", "The Curie–Weiss temperature is much rougher than an ordering temperature, and can have the wrong sign where couplings compete.", "A coupling's neighbours are the number of such pairs that an atom of its first site has, on average.", "With the same couplings, quantum spins S would have mean-field and Curie–Weiss temperatures (S + 1)/S times as large as these classical ones.", "With a U the couplings and magnons may still be too strong. Classical spins order too low, which can hide that in the temperature.", "The remaining notes are on the crystal's structure and ground state.", "In our tests on five chlorides and bromides, the gap in r²SCAN with a U was up to 1.5 eV too narrow. We have tested no fluoride, whose gap may be several eV too narrow.", "r²SCAN+U can choose the wrong magnetic order, or give one to a crystal that really has none."], "caution": "Some of these results are doubtful; see the notes after them.", "values": {"neel_temperature_K": 4.5, "mean_field_temperature_K": 31, "curie_weiss_temperature_K": -33, "model_keeps_the_order": true, "magnon_bandwidth_meV": 8.3, "fastest_magnon_speed_km_per_s": 4.7, "slowest_magnon_speed_km_per_s": 0.08, "mean_spins_with_what_they_induce_μB": {"Ni": 2.0}, "chief_couplings": [{"pair": "Ni–Ni", "distance_Å": 3.76, "neighbours": 2, "spins": "opposed", "J_meV": -3.93}, {"pair": "Ni–Ni", "distance_Å": 5.55, "neighbours": 6, "spins": "67% opposed", "J_meV": 0.0}, {"pair": "Ni–Ni", "distance_Å": 6.54, "neighbours": 2, "spins": "parallel", "J_meV": -0.12}, {"pair": "Ni–Ni", "distance_Å": 7.51, "neighbours": 2, "spins": "parallel", "J_meV": 0.01}, {"pair": "Ni–Ni", "distance_Å": 7.54, "neighbours": 4, "spins": "opposed", "J_meV": -0.1}]}, "structure": {"cell": {"a": 8.955, "b": 6.537, "c": 7.511, "beta": 114.64}, "sites": [["Y", "4e", 0, 0.4449, 0.25], ["Ni", "4a", 0, 0, 0], ["F", "4e", 0, 0.1017, 0.25], ["F", "8f", 0.0104, 0.3099, 0.9655], ["F", "8f", 0.2398, 0.026, 0.6242]], "relaxed_in": "r²SCAN+U (U = 2.4 eV on Ni)", "starting_structure": "a calculated one from the Alexandria database"}, "ground_state": {"method": "r²SCAN+U", "program": "dft", "energy_above_hull_meV_per_atom": 69, "magnetic_order": "antiferromagnetic"}, "notes_on_the_results": {"notes": ["They are fitted to E = −Σ J e·e over pairs of unit vectors, so a positive J favours parallel spins. There are 7 couplings, out to 7.5 Å, which take in those of longer bonds. Of the couplings, 1 is too small to tell from none, and taken as none. The fit misses the energies by 0.00 meV per spin, where those energies span 8.2 meV per spin.", "All of one atom's couplings add up to: Ni +8.04 meV. In such a sum each counts as positive where it favours this order. In the model, parallel spins lie 8.2 meV per spin above this order, with the structure held.", "In the model this order is stable against every small turn, so no spiral, canting or other order lies lower.", "In one direction its order has next to no stiffness, since its layers or chains are hardly coupled or since couplings cancel, and a lone layer or chain of such spins never quite orders. So the Monte Carlo's figure is only an estimate: the temperature at which the order spreads across the finite sample that was simulated, or across one of its layers. Whether and where the real crystal orders would depend on its anisotropy and on quantum fluctuations, which are left out."]}, "run_times": {"this_property": ["r²SCAN+U single point, 2 runs (14 atoms, 48 k-points, spin-polarised): 13 to 22 s each on 4 vCPUs (AMD EPYC).", "r²SCAN+U single point, 14 runs (28 atoms, spin-polarised): from 9 s to 29 s (both of those: 24 k-points) on 16 vCPUs (AMD EPYC), summing to 3.9 min.", "UppASD, classical Heisenberg Monte Carlo temperature scan with the model's ground state and spin waves (2 spins and 16 couplings per cell, supercells of some thousands of spins): 31 s on 16 vCPUs (Intel Xeon).", "Together these used 72 vCPU-minutes."]}}